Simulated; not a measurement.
{"material": "amorphous SiO₂/largely crystalline HfO₂ with an oxide layer of 50% Ta and 50% V", "family": "dipole layers between amorphous silica and largely crystalline hafnia", "design": {"dopant": "Ta", "codopant": "V", "share": 50}, "added_cations_1e14_per_cm2": {"Ta": 3.63, "V": 3.63}, "method": "Learned potentials made this structure. NEP89 quenched the two films, and PET-MAD relaxed them, and then, with every mass set to 25 u, melted the middle of the stack at 5000 K, held it at 3200 K for 4.5 ps, cooled it to 1400 K in 9 ps and then to 100 K, and relaxed it. r²SCAN at 500 eV (PAW, Γ point, dipole correction) then relaxed it for up to 12 steps, towards 0.12 eV/Å. Atoms tagged 0 stayed where the potentials put them, and those tagged 2 moved as one body. The undoped stacks' and crystalline oxides' values were calculated beforehand in the DFT code, with the same PAW files. A threshold shift is the vacuum step of a blank, which is the same stack with a layer of HfO₂, less this stack's.", "check_against_measurements": "This method missed its check: for six elements, differences between mean shifts were 0.32 V off, where 0.25 was allowed and predicting no change gives 0.44. That supports a large change's direction, and not its size. The other quantities are unchecked. No measured shift was compared for V.", "limits": "There is no silicon channel, gate metal or fixed charge, and the layer was put at the interface by hand. The potentials have no explicit long-range electrostatics. PET-MAD's energies favour large dipoles more than r²SCAN's do, so it probably exaggerates differences between layers. The slab's free faces can set its gap. The melt's height is fixed by an assumed volume for each oxide, which the added thickness mostly repeats.", "note": "This is one small glass. Its step scatters from glass to glass by 0.6 to 1.2 V, depending on the layer, so only the mean of many is a prediction. A state's shares are as the DFT code divides it among the atoms, and another division would give other shares.", "zero_of_the_shifts": "The blank only adds HfO₂ to HfO₂, which should shift nothing, yet its vacuum step lies 0.26 ± 0.05 V from that of the stack with no layer, for an unknown cause. So the zero of these shifts is unsure by about that much, and those from the blank were mostly more negative than the measured ones.", "threshold_shift_of_all_cells_V": {"mean": -0.324, "standard_error": 0.056, "cells": 124, "mean_from_the_stack_with_no_layer": -0.07}, "r2SCAN": {"vacuum_step_hafnia_less_silica_eV": -1.292, "slab_gap_eV": 2.367, "highest_filled_state_shares": {"Si": 0.0, "O": 0.95, "Hf": 0.05, "Ta": 0.0, "V": 0.0}, "lowest_empty_state_shares": {"Si": 0.0, "O": 0.26, "Hf": 0.04, "Ta": 0.01, "V": 0.7}, "threshold_shift_V": -0.324, "largest_force_left_eV_per_angstrom": 0.59, "dopants": {"Ta": {"effective_coordination_number": 4.59, "oxygen_bond_angstrom": 1.898, "share_of_its_oxygens_on_Si": 0.18, "share_of_its_oxygens_on_Hf": 0.59}, "V": {"effective_coordination_number": 3.96, "oxygen_bond_angstrom": 1.727, "share_of_its_oxygens_on_Si": 0.12, "share_of_its_oxygens_on_Hf": 0.62}}, "Si_O_Si_bridges": 43, "oxygens_on_one_Si": 10, "O_O_bonds": 0}, "structure_from_the_learned_potentials": {"cell_angstrom": [10.5, 10.5, 30.0], "elements": "Si O Si O O O O O O Si O O O O Si Si O Si O Si O O O O Si O Si Si O O Si O O Si Si Si O O O Si O Si O O O Si Si Si Si O O O O O O O O O O O Si Si O O Si O O Si O O O O Hf O O O O O O O O O O O Hf Hf Hf O Hf O O O O O Hf Hf O O Hf O Hf O O O Hf O O O O Hf Hf O O Hf O O O O Hf Hf O O Hf Hf O O Hf O O Hf O O O Hf Hf O O O Hf O Hf O Hf O O Ta O O O O O V O O O O V O V O O O O Ta O O Ta O O V O Ta", "tags": "1110101011001010111000011000011000001001101011011110011011100010000111001111212221121112122211122121222212112221222121112112111221111221122122221111111111111111111111111111", "positions_angstrom": [[3.493, 10.493, 13.437], [0.021, 0.887, 10.346], [1.364, 8.462, 12.723], [9.895, 1.526, 6.248], [8.603, 7.186, 14.673], [2.95, 8.216, 5.526], [2.818, 9.106, 12.999], [3.954, 6.67, 8.951], [4.078, 5.287, 17.077], [10.377, 0.641, 11.941], [7.539, 0.433, 5.48], [5.524, 9.154, 5.451], [1.567, 7.327, 11.606], [8.316, 4.594, 7.892], [6.838, 8.996, 10.908], [4.426, 3.384, 8.774], [3.325, 3.21, 12.548], [6.97, 5.293, 8.584], [1.717, 2.782, 10.554], [0.412, 2.685, 6.791], [1.203, 8.597, 7.437], [1.874, 0.763, 8.415], [1.94, 2.366, 6.375], [7.353, 5.437, 10.137], [8.186, 6.21, 11.268], [10.326, 4.081, 6.226], [7.068, 9.426, 5.921], [8.041, 10.284, 8.521], [0.317, 2.795, 8.42], [6.356, 6.755, 8.07], [1.762, 2.991, 12.171], [9.375, 7.399, 7.472], [2.1, 6.208, 7.02], [9.219, 7.242, 5.854], [4.06, 9.236, 6.181], [2.875, 1.327, 7.225], [3.789, 0.813, 12.073], [3.12, 4.274, 8.446], [8.546, 5.795, 5.529], [8.089, 5.758, 14.22], [6.477, 9.821, 12.216], [1.636, 7.568, 6.248], [7.864, 7.786, 11.206], [5.764, 4.244, 8.421], [1.09, 4.241, 13.009], [4.486, 2.299, 11.83], [8.265, 1.59, 6.357], [5.121, 7.741, 8.631], [0.553, 6.759, 10.505], [4.6, 2.806, 10.296], [7.649, 10.11, 10.032], [0.289, 7.352, 5.321], [3.415, 0.221, 6.182], [9.785, 5.964, 11.103], [5.6, 8.454, 10.006], [9.588, 9.929, 8.185], [7.726, 5.585, 12.671], [5.89, 2.238, 12.594], [8.903, 0.966, 12.47], [7.849, 1.303, 7.935], [10.303, 8.498, 8.235], [2.657, 5.803, 8.495], [1.415, 5.842, 9.517], [7.112, 9.356, 7.553], [8.732, 4.411, 6.348], [4.313, 8.902, 7.732], [8.168, 8.371, 5.32], [1.02, 1.776, 9.443], [0.351, 9.638, 12.254], [10.476, 8.063, 9.751], [4.19, 2.051, 7.871], [7.878, 3.098, 5.855], [0.638, 10.031, 18.936], [4.248, 5.984, 21.044], [7.87, 3.805, 17.266], [5.19, 0.801, 18.882], [0.734, 4.255, 24.679], [7.573, 10.176, 14.913], [4.236, 4.255, 24.679], [0.735, 9.504, 24.68], [9.487, 1.846, 22.67], [4.281, 0.706, 21.093], [6.104, 9.038, 19.293], [7.735, 9.503, 24.679], [7.142, 0.838, 13.296], [4.275, 4.79, 19.385], [6.006, 7.43, 20.594], [4.237, 9.504, 24.679], [2.407, 7.197, 20.643], [5.986, 9.821, 22.86], [5.984, 1.848, 22.67], [9.487, 9.82, 22.859], [7.391, 0.044, 17.682], [4.091, 8.531, 20.584], [10.254, 7.906, 15.626], [2.485, 8.353, 24.25], [4.232, 7.064, 24.617], [0.727, 6.06, 21.07], [9.486, 3.104, 24.252], [0.88, 3.097, 20.241], [4.236, 5.689, 23.149], [7.738, 4.254, 24.68], [7.738, 7.062, 24.62], [4.237, 1.814, 24.627], [2.574, 7.15, 17.11], [2.485, 4.573, 22.861], [4.836, 10.1, 14.27], [1.024, 8.386, 17.272], [9.486, 4.568, 22.857], [5.986, 3.103, 24.253], [9.486, 8.353, 24.251], [7.518, 0.67, 20.904], [0.736, 7.062, 24.624], [4.237, 0.442, 23.154], [2.48, 7.099, 22.666], [2.698, 6.204, 18.912], [0.736, 1.813, 24.625], [5.391, 2.798, 16.118], [7.615, 4.793, 19.18], [9.725, 2.147, 20.594], [2.488, 1.851, 22.672], [9.195, 5.975, 18.92], [9.551, 7.156, 20.44], [2.486, 3.105, 24.254], [0.747, 0.634, 20.997], [7.828, 8.437, 20.869], [2.496, 1.926, 20.522], [5.987, 4.571, 22.862], [5.987, 7.097, 22.668], [5.784, 2.045, 20.452], [7.696, 5.932, 21.01], [1.02, 8.475, 20.186], [8.028, 3.2, 20.327], [7.737, 0.439, 23.152], [0.735, 5.69, 23.15], [3.697, 8.819, 18.016], [3.492, 7.625, 15.412], [7.736, 1.812, 24.622], [0.737, 0.441, 23.153], [1.126, 0.715, 17.245], [7.738, 5.688, 23.15], [9.489, 7.096, 22.668], [5.986, 8.354, 24.25], [2.487, 9.825, 22.863], [3.136, 3.096, 18.376], [7.861, 9.896, 19.506], [7.708, 2.357, 14.85], [0.096, 2.656, 15.395], [2.598, 0.24, 19.298], [5.594, 7.433, 13.735], [0.914, 1.678, 12.723], [7.385, 9.415, 16.39], [9.388, 4.815, 14.572], [2.454, 3.616, 15.41], [9.412, 8.838, 19.125], [6.866, 5.047, 15.057], [4.943, 8.355, 14.839], [5.842, 3.545, 19.036], [4.231, 9.859, 19.266], [1.022, 5.969, 15.998], [10.372, 9.948, 15.136], [0.818, 7.71, 14.007], [9.475, 0.787, 19.13], [0.891, 0.922, 15.471], [8.649, 8.439, 16.823], [5.94, 6.078, 19.087], [0.67, 4.395, 14.857], [4.074, 3.26, 20.781], [5.952, 8.405, 16.291], [7.027, 3.482, 15.844], [2.565, 0.724, 14.59], [3.762, 3.541, 16.692]]}, "structure_after_r2SCAN": {"cell_angstrom": [10.5, 10.5, 30.0], "elements": "Si O Si O O O O O O Si O O O O Si Si O Si O Si O O O O Si O Si Si O O Si O O Si Si Si O O O Si O Si O O O Si Si Si Si O O O O O O O O O O O Si Si O O Si O O Si O O O O Hf O O O O O O O O O O O Hf Hf Hf O Hf O O O O O Hf Hf O O Hf O Hf O O O Hf O O O O Hf Hf O O Hf O O O O Hf Hf O O Hf Hf O O Hf O O Hf O O O Hf Hf O O O Hf O Hf O Hf O O Ta O O O O O V O O O O V O V O O O O Ta O O Ta O O V O Ta", "tags": "1110101011001010111000011000011000001001101011011110011011100010000111001111212221121112122211122121222212112221222121112112111221111221122122221111111111111111111111111111", "positions_angstrom": [[3.516, 10.397, 13.559], [0.006, 0.869, 10.333], [1.32, 8.392, 12.669], [9.895, 1.526, 6.248], [8.496, 7.176, 14.919], [2.95, 8.216, 5.526], [2.685, 9.124, 13.064], [3.954, 6.67, 8.951], [3.834, 5.001, 17.098], [10.411, 0.544, 11.916], [7.539, 0.433, 5.48], [5.524, 9.154, 5.451], [1.641, 7.308, 11.526], [8.316, 4.594, 7.892], [6.833, 9.017, 10.927], [4.426, 3.384, 8.774], [3.336, 3.124, 12.561], [6.98, 5.286, 8.614], [1.732, 2.717, 10.557], [0.412, 2.685, 6.791], [1.203, 8.597, 7.437], [1.874, 0.763, 8.415], [1.94, 2.366, 6.375], [7.383, 5.404, 10.172], [8.188, 6.226, 11.297], [10.326, 4.081, 6.226], [7.068, 9.426, 5.921], [8.041, 10.284, 8.521], [0.317, 2.795, 8.42], [6.37, 6.763, 8.132], [1.787, 2.865, 12.172], [9.375, 7.399, 7.472], [2.1, 6.208, 7.02], [9.219, 7.242, 5.854], [4.06, 9.236, 6.181], [2.875, 1.327, 7.225], [3.926, 0.733, 12.222], [3.12, 4.274, 8.446], [8.546, 5.795, 5.529], [7.991, 5.776, 14.314], [6.528, 9.827, 12.272], [1.636, 7.568, 6.248], [7.854, 7.795, 11.185], [5.764, 4.244, 8.421], [1.017, 4.074, 12.975], [4.519, 2.241, 11.84], [8.265, 1.59, 6.357], [5.118, 7.753, 8.656], [0.56, 6.739, 10.487], [4.581, 2.764, 10.299], [7.633, 10.125, 10.035], [0.289, 7.352, 5.321], [3.415, 0.221, 6.182], [9.792, 5.985, 11.148], [5.574, 8.485, 10.036], [9.588, 9.929, 8.185], [7.716, 5.698, 12.74], [5.966, 2.269, 12.53], [8.98, 0.961, 12.499], [7.849, 1.303, 7.935], [10.303, 8.498, 8.235], [2.657, 5.803, 8.495], [1.391, 5.807, 9.49], [7.112, 9.356, 7.553], [8.732, 4.411, 6.348], [4.313, 8.902, 7.732], [8.168, 8.371, 5.32], [1.006, 1.756, 9.432], [0.263, 9.496, 12.127], [10.465, 8.036, 9.74], [4.19, 2.051, 7.871], [7.878, 3.098, 5.855], [0.189, 9.479, 18.644], [3.818, 5.613, 21.163], [7.545, 3.601, 17.346], [4.742, 0.469, 18.976], [0.314, 3.914, 24.806], [7.372, 10.404, 15.043], [3.816, 3.914, 24.806], [0.316, 9.163, 24.807], [9.068, 1.505, 22.797], [3.851, 0.308, 21.191], [5.719, 8.698, 19.429], [7.316, 9.162, 24.806], [7.21, 0.901, 13.272], [3.872, 4.412, 19.493], [5.577, 7.074, 20.712], [3.817, 9.163, 24.807], [1.984, 6.854, 20.73], [5.567, 9.48, 22.987], [5.564, 1.507, 22.797], [9.067, 9.48, 22.986], [7.024, -0.212, 17.827], [3.665, 8.164, 20.643], [10.26, 7.89, 15.504], [2.065, 8.012, 24.378], [3.813, 6.723, 24.744], [0.328, 5.725, 21.182], [9.067, 2.763, 24.379], [0.478, 2.651, 20.219], [3.816, 5.348, 23.276], [7.318, 3.914, 24.807], [7.318, 6.721, 24.747], [3.818, 1.473, 24.754], [2.5, 6.78, 17.118], [2.066, 4.232, 22.988], [4.778, 9.799, 14.393], [0.899, 8.065, 17.227], [9.067, 4.227, 22.984], [5.566, 2.763, 24.38], [9.067, 8.012, 24.378], [7.134, 0.317, 21.016], [0.316, 6.721, 24.751], [3.818, 0.101, 23.281], [2.06, 6.758, 22.793], [2.397, 5.904, 18.969], [0.317, 1.472, 24.753], [5.246, 2.663, 16.004], [7.235, 4.426, 19.328], [9.347, 1.697, 20.677], [2.068, 1.51, 22.799], [8.832, 5.56, 19.057], [9.143, 6.772, 20.541], [2.066, 2.765, 24.382], [0.365, 0.322, 21.242], [7.44, 8.079, 21.026], [2.017, 1.453, 20.663], [5.568, 4.23, 22.989], [5.567, 6.756, 22.795], [5.341, 1.67, 20.569], [7.278, 5.577, 21.128], [0.599, 8.103, 20.115], [7.702, 2.828, 20.414], [7.318, 0.098, 23.28], [0.316, 5.35, 23.277], [3.437, 8.498, 18.048], [3.583, 7.353, 15.537], [7.316, 1.471, 24.749], [0.318, 0.1, 23.28], [0.839, 0.462, 17.185], [7.318, 5.347, 23.278], [9.07, 6.756, 22.795], [5.566, 8.013, 24.377], [2.067, 9.484, 22.99], [2.88, 2.798, 18.311], [7.479, 9.486, 19.658], [7.652, 2.439, 14.801], [-0.12, 2.492, 15.269], [2.097, -0.225, 19.362], [5.584, 7.252, 13.732], [1.038, 1.482, 12.712], [7.425, 9.469, 16.427], [9.296, 4.815, 14.571], [2.216, 3.294, 15.436], [8.907, 8.32, 19.103], [6.771, 5.052, 15.128], [5.02, 8.105, 14.938], [5.474, 3.182, 19.184], [3.799, 9.529, 19.352], [1.022, 5.764, 15.919], [10.589, 9.877, 14.804], [0.73, 7.512, 13.866], [9.15, 0.275, 19.251], [0.907, 0.874, 15.427], [9.084, 9.123, 16.731], [5.533, 5.722, 19.218], [0.534, 4.224, 14.8], [3.615, 2.851, 20.831], [6.255, 8.171, 16.228], [6.841, 3.43, 15.834], [2.698, 0.706, 14.735], [3.571, 3.25, 16.677]]}, "run_times": ["melt and quench of 2 cells with the learned potential PET-MAD, 64 runs (172 atoms): 1,992 to 7,139 s each on 4 vCPUs (AMD EPYC, Intel Xeon).", "r²SCAN relaxation, 128 runs (172 atoms): 123 to 1,000 s each on 16 vCPUs (AMD EPYC, Intel Xeon).", "HSE06 single point, 4 runs (172 atoms): 624 to 1,039 s each on 16 vCPUs (AMD EPYC, Intel Xeon)."]}